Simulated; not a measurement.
{"formula": "Hf2BiAs", "space_group": "R3m", "property": "orbital make-up of the electronic states", "method": {"name": "r²SCAN, with Löwdin's projections of the states", "program": "our DFT code", "known_error": "In our tests on 61 crystals, our DFT code and VASP agreed within 0.05 eV on a centre and 1 point on a share nine times in ten, but another choice of orbitals often changes a share by 10 to 60% of itself, and typically moves a centre by 0.1 eV, or by 0.3 for an early metal's d and 0.7 for a metal's p."}, "notes": ["Our DFT code projects the states on free atoms' orbitals, made orthogonal by Löwdin's method, and our own script averages over energy, so counts and shares are approximate.", "A shell's centre is the mean energy of the middle 80% of its filled states, over all its element's atoms, and its marks are the means around their 10% and 90% points. Its count includes its share of the bonds, so a formally empty shell has one too.", "Energies are from the Fermi level, and states are counted down to −17 eV. A shell may have gaps between its marks, so its centre is a mean and needn't be a level. Weight in a distant band can pull a mark far out, and the centre too.", "Densities of states are of both spins, and are converged to about 5%, except beside narrow peaks and in dips. Those at the Fermi level are averaged over about 0.1 eV, so beside a steep edge they take in its tail.", "The rest of the states lies in shells that aren't named, such as most elements' outer s, or in no orbital, as between the atoms. Most metals' empty p shells aren't projected on, so their neighbours' counts and shares take in part of that weight.", "These states are calculated without spin–orbit coupling, which would split Bi 6p and Hf 5d."], "caution": "The crystal's structure or ground state is in some doubt; see the notes after the results.", "values": {"filled_shells": {"Hf 5d": {"electrons_per_atom": 3.2, "centre_eV": -3.02, "lower_mark_eV": null, "upper_mark_eV": -0.8}, "Bi 6s": {"electrons_per_atom": 1.6, "centre_eV": -11.62, "lower_mark_eV": -12.6, "upper_mark_eV": -9.4}, "Bi 6p": {"electrons_per_atom": 3.6, "centre_eV": -3.23, "lower_mark_eV": -5.6, "upper_mark_eV": -1.3}, "As 4s": {"electrons_per_atom": 1.4, "centre_eV": -12.57, "lower_mark_eV": -13.5, "upper_mark_eV": -10.6}, "As 4p": {"electrons_per_atom": 3.7, "centre_eV": -4.69, "lower_mark_eV": -6.3, "upper_mark_eV": -3.0}}, "states_at_the_fermi_level_per_eV_per_atom": 0.072, "mean_states_per_eV_per_atom_in_ranges_from_the_fermi_level": {"−1.5 to 0 eV": 0.44, "−0.3 to 0 eV": 0.049, "0 to 0.3 eV": 0.26, "0 to 1.5 eV": 0.61}, "shares_at_the_fermi_level_percent": {"Hf 5d": 88, "Bi 6p": 5, "As 4p": 2, "the rest": 4}, "states_at_the_fermi_level_per_eV_per_atom_of_its_element": {"Hf 5d": 0.13, "Bi 6s": 0.001, "Bi 6p": 0.016, "As 4s": 0.0, "As 4p": 0.007}}, "structure": {"cell": {"a": 3.885, "c": 20.594}, "sites": [["Hf", "3a", 0, 0, 0], ["Hf", "3a", 0, 0, 0.1946], ["Bi", "3a", 0, 0, 0.4298], ["As", "3a", 0, 0, 0.5991]], "relaxed_in": "r²SCAN", "starting_structure": "a calculated one from the Alexandria database"}, "ground_state": {"method": "r²SCAN", "program": "our DFT code", "energy_above_hull_meV_per_atom": 51, "magnetic_order": "none"}, "notes_on_the_results": {"notes": ["Part of Hf 5d lies far down, among the s bands, which pull its lower mark down to −8.5 eV, so that isn't given as a value.", "Within 1.5 eV of the Fermi level the density of states, per eV and atom and averaged over about 0.1 eV, is highest (0.89) at +1.30 eV. Within 1.5 eV of the Fermi level it is lowest (0.040) at −0.10 eV.", "The remaining notes are on the crystal's structure and ground state.", "The crystal lies 51 meV per atom above another structure of this formula, one from OQMD in space group P6_3/mmc."]}, "run_times": {"this_property": ["Our DFT code, r²SCAN single point with density of states (4 atoms, 11×11×11 k-mesh, 20×20×20 k-mesh for the density of states): 25 s on 16 vCPUs (AMD EPYC)."]}}